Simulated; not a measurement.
{"formula": "KCuHgCl5", "space_group": "C2/c", "property": "orbital make-up of the electronic states", "method": {"name": "r²SCAN+U+rVV10 (U = 3 eV on Cu), with Löwdin's projections of the states", "program": "our DFT code", "known_error": "In our tests on eleven compounds of Cr to Ni, VASP's U, which acts on other orbitals than our DFT code's, gave the d states 1 to 9 points more of the valence edge, in one made the lowest empty state another band's, and moved the d states' centre up by up to 0.4 eV and the anion's p down by up to 0.6 in the five where those were compared, while another choice of orbitals often changes a share by 10 to 60% of itself."}, "notes": ["Our DFT code projects the states on free atoms' orbitals, made orthogonal by Löwdin's method, and our own script averages over energy, so counts and shares are approximate.", "A shell's centre is the mean energy of the middle 80% of its filled states, over all its element's atoms, and its marks are the means around their 10% and 90% points. Its count includes its share of the bonds, so a formally empty shell has one too.", "Energies are from the valence-band top, and states are counted down to −12 eV, or −17 for K 3p, Hg 5d and Cl 3p. A shell may have gaps between its marks, so its centre is a mean and needn't be a level. Weight in a distant band can pull a mark far out, and the centre too.", "The U lowers the filled states of the shell that it acts on and raises the empty ones, so these figures depend on its size.", "The shares of the highest filled and the lowest empty state are means over any states that are degenerate with them. Those within 0.3 eV can differ, since a flatter band nearby can outweigh that state.", "The rest of the states lies in shells that aren't named, such as most elements' outer s, or in no orbital, as between the atoms. Most metals' empty p shells aren't projected on, so their neighbours' counts and shares take in part of that weight.", "These states are calculated without spin–orbit coupling, which would split Hg 5d.", "The remaining notes are on the crystal's structure and ground state.", "In our tests on five chlorides and bromides, the gap in r²SCAN with a U was up to 1.5 eV too narrow.", "r²SCAN+U+rVV10 can choose the wrong magnetic order, or give one to a crystal that really has none."], "caution": "The crystal's structure or ground state is in some doubt; see the notes after the results.", "structure": {"cell": {"a": 8.148, "b": 12.247, "c": 9.123, "beta": 112.37}, "sites": [["K", "4e", 0, 0.3435, 0.25], ["Cu", "4e", 0, 0.6753, 0.25], ["Hg", "4a", 0, 0, 0], ["Cl", "4e", 0, 0.0865, 0.25], ["Cl", "8f", 0.0931, 0.2121, 0.6031], ["Cl", "8f", 0.1562, 0.4408, 0.9439]], "relaxed_in": "r²SCAN+U+rVV10 (U = 3 eV on Cu)", "starting_structure": "a calculated one from the Alexandria database"}, "values": {"filled_shells": {"K 3p": {"electrons_per_atom": 6.0, "centre_eV": -11.63, "lower_mark_eV": -11.7, "upper_mark_eV": -11.6}, "Cu 3d": {"electrons_per_atom": 9.3, "centre_eV": -3.48, "lower_mark_eV": -4.8, "upper_mark_eV": -1.3}, "Hg 5d": {"electrons_per_atom": 10.0, "centre_eV": -5.44, "lower_mark_eV": -6.0, "upper_mark_eV": -3.6}, "Cl 3p": {"electrons_per_atom": 5.6, "centre_eV": -1.84, "lower_mark_eV": -4.3, "upper_mark_eV": -0.6}}, "shares_within_0.3_eV_of_the_valence_band_top_percent": {"Cl 3p": 81, "Hg 5d": 10, "Cu 3d": 7, "the rest": 2}, "shares_within_0.3_eV_of_the_conduction_band_bottom_percent": {"Cu 3d": 55, "Cl 3p": 40, "Hg 5d": 1, "the rest": 4}, "shares_of_the_highest_filled_state_percent": {"Cl 3p": 82, "Hg 5d": 12, "Cu 3d": 4, "the rest": 2}, "shares_of_the_lowest_empty_state_percent": {"Cu 3d": 57, "Cl 3p": 37, "Hg 5d": 1, "the rest": 5}}, "ground_state": {"method": "r²SCAN+U+rVV10", "program": "our DFT code", "energy_above_hull_meV_per_atom": 70, "magnetic_order": "antiferromagnetic"}, "notes_on_the_results": {"notes": ["The highest energy at which K 3p holds most of the states is −11.58 eV, and the next band begins 4.80 eV above that.", "The remaining notes are on the crystal's structure and ground state.", "The electrons with a U may settle in several states, and this is the lowest that a search found in this cell."]}, "run_times": {"this_property": ["Our DFT code, r²SCAN+U+rVV10 single point with density of states (16 atoms, 100 k-points, 567-point k-mesh for the density of states, spin-polarised): 6.3 min on 16 vCPUs (Intel Xeon)."]}}